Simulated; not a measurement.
{"formula": "LiBa3Ru2O9", "space_group": "Cmcm", "property": "surface energy and band edges", "of": {"face": "(1 1 0)", "terminations": ["Li0.5Ba (out of Li2Ba2), with O at 0.20 Å beneath it as cut", "Li1.5Ba (out of Li2Ba2), with O at 0.21 Å beneath it as cut"]}, "method": {"name": "r²SCAN on a slab", "program": "dft", "known_error": "Magnets with a gap are untested, and on ten faces of other crystals ionisation energies were on average 0.8 eV too low in r²SCAN and 0.4 eV off in HSE06, and up to 1.7 and 1.1 too low."}, "notes": ["The slab was started in the crystal's magnetic order, and no other was tried at the face.", "The band edges given are the crystal's own.", "The surface stress is rough: in our test on one face of a metal, it went from 0.8 to 1.9 N/m with the mesh and the thickness.", "The moments are sizes, for each element's outermost atoms, however deep those lie. Each is within a sphere whose radius is about 0.4 of its atom's shortest bond, so a change in that bond at the face changes the value by that alone.", "The cut shares one plane's atoms unevenly between the two sides, and a face that ends in a whole plane can have very different values.", "The cut breaks 24.4 Ba–O (2.89 to 2.93 Å) and 7.3 Li–O (2.08 to 2.20 Å) bonds per nm², for the two new faces together.", "The slab's two sides differ, so its energy and stress are their means, and any pair of numbers is in the order of the terminations.", "The slab's atoms weren't shaken in DFT, so any distortion that orders the orbitals at the face may have been missed. In our tests with a U on six faces whose ions have a choice of orbitals, shaking lowered two surface energies, by 12 and 23%.", "The slab is bare and stoichiometric. A learned potential (PET-OMat) chose its cut and starting positions, from which r²SCAN relaxed it, with its middle held. A reconstruction may have been missed.", "The remaining notes are on the crystal's structure and ground state.", "r²SCAN can choose the wrong magnetic order, or give one to a crystal that really has none."], "caution": "Some of these results are doubtful; see the notes after them.", "values": {"mean_surface_energy_J_per_m2": 0.67, "ionisation_energy_eV": [3.88, 3.7], "electron_affinity_eV": [3.71, 3.53], "work_function_eV": [3.77, 3.6], "mean_tensile_surface_stress_averaged_over_directions_N_per_m": 0.4, "outer_atoms_move_out_from_slab_middle_A": [{"Li": -0.53, "Ba": -0.18}, {"Ba": -0.18, "Li": -0.54}], "moment_within_spheres_of_topmost_atoms_μB": [{"Ru": {"least": 0.78, "greatest": 1.19}}, {"Ru": 1.17}], "their_moment_within_spheres_in_the_crystal_μB": [{"Ru": 1.13}, {"Ru": 1.13}]}, "structure": {"cell": {"a": 5.774, "b": 10.067, "c": 14.117}, "sites": [["Li", "4a", 0, 0, 0], ["Ba", "4c", 0, 0.0129, 0.25], ["Ba", "8f", 0, 0.325, 0.5905], ["Ru", "8f", 0, 0.3452, 0.1514], ["O", "4c", 0, 0.4952, 0.25], ["O", "8f", 0, 0.1854, 0.083], ["O", "8g", 0.2212, 0.2692, 0.25], ["O", "16h", 0.2418, 0.4207, 0.0856]], "relaxed_in": "r²SCAN", "starting_structure": "a measured one from the Crystallography Open Database", "slab": {"atoms": 240, "thickness_A": 20.0, "surface_cell": {"a": 11.61, "b": 14.12, "gamma": 90.0}}}, "ground_state": {"method": "r²SCAN", "program": "dft", "energy_above_hull_meV_per_atom": 0, "magnetic_order": "antiferromagnetic", "kind_of_order_is_decided_in_this_method": false}, "notes_on_the_results": {"notes": ["The slab has no gap. That may be because its faces have states of their own or charge passes between them, but also because its d or f electrons have filled other orbitals than in the crystal, so all its values are doubtful.", "HSE06 wasn't run on this slab, and so gives no band edges, but it gives the crystal a gap of 0.53 eV.", "The remaining notes are on the crystal's structure and ground state.", "The crystal's relaxation began in space group P6_3/mmc with 30 atoms in the primitive cell, and didn't keep that symmetry.", "The magnetic order is undecided, since the states that were compared may fill their orbitals differently.", "Against the structure on which the magnetic orders were first compared, the lowest one's relaxation shifts atoms by up to 0.13 Å.", "Without a U, the gap in r²SCAN of a compound with moments on an open d shell can be several times too narrow.", "The ground state leaves out spin–orbit coupling, which is strong on Ru, and can change or remove the moments, and with them the order and any gap."]}, "run_times": {"this_property": ["The learned potential PET-OMat, first guess at the structure, which DFT may not use (60 atoms): 18 s on 4 vCPUs (AMD EPYC).", "The learned potential PET-OMat, screening and relaxations of candidate slabs, 6 runs: from 12 s (at most 96 atoms) to 17 min (at most 200 atoms, 9 faces) on 16 vCPUs, summing to 28 min.", "r²SCAN single point, 11 runs (spin-polarised): from 23 s (60 atoms, 45 k-points) to 28 min (120 atoms, 60 k-points, cell with vacuum) on 16 vCPUs, summing to 83 min.", "r²SCAN single point, 4 runs (60 atoms, spin-polarised): from 7 s (300 k-points) to 11 s (60 k-points, cell with vacuum) on one H100 GPU, summing to 35 s.", "r²SCAN single point, 4 runs (spin-polarised, cell with vacuum): from 26 min (180 atoms, 40 k-points) to 61 min (240 atoms, 20 k-points) on 32 vCPUs (Intel Xeon), summing to 2.4 h.", "r²SCAN relaxation in a fixed cell, 9 runs (spin-polarised, cell with vacuum): from 83 s (60 atoms, 12 k-points, 9 steps) to 18 min (120 atoms, 28 k-points, 9 steps) on 16 vCPUs, summing to 88 min.", "r²SCAN relaxation in a fixed cell, 3 runs (spin-polarised, cell with vacuum): from 14 min (180 atoms, 21 k-points, 7 steps) to 58 min (240 atoms, 12 k-points, 8 steps) on 32 vCPUs (Intel Xeon), summing to 1.8 h.", "r²SCAN single point with band energies, 4 runs (spin-polarised): from 20 s (60 atoms, 8 k-points, bands at 1 k-point) to 15 min (120 atoms, 60 k-points, bands at 18 k-points, cell with vacuum) on 16 vCPUs (AMD EPYC), summing to 29 min.", "HSE06 single point with band energies, 3 runs (60 atoms, 8 k-points, spin-polarised): from 40 s (bands at 3 k-points) to 1.7 min (bands at 4 k-points) on 32 vCPUs (AMD EPYC), summing to 3.7 min.", "PBEsol+U single point, 6 runs (60 atoms, 4 k-points, spin-polarised): 19 to 31 s each on 4 vCPUs (AMD EPYC), summing to 2.5 min.", "PBEsol+U search for the lowest filling of the orbitals (60 atoms, 4 k-points, spin-polarised, light settings): 3.2 min on 16 vCPUs (AMD EPYC).", "HSE06 single point, 2 runs (60 atoms, 8 k-points, spin-polarised, cell with vacuum): 11 to 22 min each on 16 vCPUs.", "HSE06 single point (120 atoms, 8 k-points, spin-polarised, cell with vacuum): 51 min on 32 vCPUs (Intel Xeon).", "Together these used 232 vCPU-hours and 35 s of an H100.", "These runs were for 4 cuts of its faces together."]}}